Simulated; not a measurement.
{"formula": "Cr2(SO4)3", "space_group": "R-3", "property": "relaxed structure and ground state", "method": {"name": "r²SCAN+D3", "program": "dft", "in_general": "The crystal is relaxed with density functional theory in a plane-wave PAW code, using r²SCAN+D3, with spin. That is r²SCAN, a meta-GGA functional, with the D3(BJ) correction for dispersion forces. DFT starts from a learned potential's guess (PET-MAD or PET-OMat) where that lies near the starting structure, and from the starting structure too where the guess goes far. A few collinear magnetic orders are tried wherever a moment survives, and the relaxation keeps the starting symmetry unless such an order lowers it. All this is at 0 K, for perfectly ordered crystals, without zero-point energy, spin–orbit coupling or a Hubbard U. D3 adds an attraction between pairs of atoms, whose strength goes by their elements and their numbers of neighbours. It is used with Becke–Johnson damping and without its three-body term. D4 has one, but its pair terms differ too, since they depend on charges and have other fitted numbers. In the binding between layers, chains or molecules, that difference outweighed the triples in about half of 38 crystals that we compared. For some elements the pairs' strength can change abruptly with the number of neighbours, which put steps of up to 75 meV per atom in the energies of their measured crystals as we scaled the cells. Such steps turned up with Cr, Mn, Fe, Co, Ni, Ge, Mo, Tc, Ru, Pd, In, Sn, W, Re, Tl and Pb, though seldom with some of them."}, "notes": ["The dispersion term of r²SCAN+D3 can change abruptly with an atom's number of neighbours. As we scaled measured crystals' cells, this put steps of up to 53 meV per atom in the energies of some with Cr. We didn't check this crystal or its elements' references for such a step. One could make its cell and energy wrong."], "caution": "Some of these results are doubtful; see the notes after them.", "values": {"volume_Å3_per_atom": 12.51, "density_g_per_cm3": 3.06, "formation_energy_eV_per_atom": -1.747, "band_gap_eV": 2.71, "least_direct_gap_eV": 2.73, "magnetic_order": "antiferromagnetic", "net_spin_moment_μB_per_formula_unit": 0.0, "largest_atomic_spin_moment_μB": 2.44}, "structure": {"cell": {"a": 8.151, "c": 22.174}, "sites": [["Cr", "6c", 0, 0, 0.1441], ["Cr", "6c", 0, 0, 0.3479], ["S", "18f", -0.0003, 0.2895, 0.7486], ["O", "18f", 0.0124, 0.8029, 0.1933], ["O", "18f", 0.0391, 0.2101, 0.0882], ["O", "18f", 0.0856, 0.2259, 0.7018], ["O", "18f", 0.0885, 0.2289, 0.3988]], "relaxed_in": "r²SCAN+D3", "starting_structure": "a measured one from the Crystallography Open Database", "before_relaxation": {"space_group": "R-3", "cell": {"a": 8.124, "c": 21.944}, "sites": [["Cr", "6c", 0, 0, 0.1439], ["Cr", "6c", 0, 0, 0.3492], ["S", "18f", 0.0023, 0.2908, 0.7493], ["O", "18f", 0.0073, 0.8036, 0.1927], ["O", "18f", 0.0349, 0.2049, 0.0891], ["O", "18f", 0.0824, 0.2252, 0.7009], ["O", "18f", 0.0849, 0.2271, 0.4008]]}}, "measured": ["Measured at an unlisted temperature: a = 8.124 Å and c = 21.944 Å (Zeitschrift für Kristallographie 204, 57, 1993; COD 9011500). The relaxed volume is 1.7% larger. In the measured cell, the relaxed fractional coordinates put every atom within 0.06 Å of its measured place."], "notes_on_the_results": {"notes": ["Relaxed Cr₂(SO₄)₃: space group R-3, 34 atoms in the primitive cell, 12.51 Å³ per atom, 3.06 g/cm³", "Neighbours: Cr1 has 6 O (3 at 1.99 and 3 at 2.01 Å) [CrO₆ octahedron, angles 84 to 99°]. Cr2 has 6 O (3 at 1.95 and 3 at 1.98 Å) [CrO₆ octahedron]. S has 4 O (3 at 1.47 and 1 at 1.48 Å). O1, O2, O3 and O4 have 1 S at 1.47 to 1.48 Å and 1 Cr at 1.95 to 2.01 Å (S–O–Cr 135 to 151°).", "Formation energy: −1.747 eV per atom, from antiferromagnetic bcc Cr (space group Im-3m), orthorhombic S₈ (space group Fddd) and O₂ molecules.", "D3's coefficients for Cr aren't steady in this crystal. As its lengths go from 85% to 102%, their change moves D3's energy by 12.4 meV per atom, by the program s-dftd3. In our tests of HSE06+D3, crystals in which it moved by over 8 meV per atom typically came out 2% larger in volume than in r²SCAN+rVV10, and others 3% smaller. So this cell and its energy may be false.", "Magnetism: antiferromagnetic, with no net moment. Spins are opposed in all of the Cr1–Cr2 pairs at 4.52 Å and in all of the Cr2–Cr2 pairs at 4.75 Å. The spins form alternating (012) layers, 2.4 to 3.5 Å apart. The moments within atomic spheres, whose radii are about 0.4 of each atom's shortest bond and so grow with it, are Cr1 ±2.44, Cr2 ±2.41 μB.", "This is the lowest state found from 19 collinear starts. On the structure relaxed from parallel spins, rougher runs with fewer k-points give the states these energies in meV per Cr, by the share of pairs that are opposed: this order (all of Cr1–Cr2 at 4.52 Å, all of Cr2–Cr2 at 4.75 Å and all of Cr1–Cr1 at 4.81 Å), −2.7; all of Cr1–Cr2 at 4.52 Å, all of Cr2–Cr2 at 4.75 Å and none of Cr1–Cr1 at 4.81 Å, −2.3; all of Cr1–Cr2 at 4.52 Å, 2/3 of Cr2–Cr2 at 4.75 Å and 2/3 of Cr1–Cr1 at 4.81 Å, −2.0; parallel, 0. With the full k-points, and relaxed only where that promised a gain, this state lies 2.7 meV per Cr below parallel spins. Relaxing this order promised next to no gain, so its structure is the one to which the parallel start relaxed. The list leaves out further states, from −1.1 up.", "Band gap (r²SCAN+D3): 2.71 eV, indirect, from the zone-boundary point k = (0.5, 0, 0.5) to the zone-boundary point k = (0, 0.5, 1). The least direct gap is 2.73 eV, at the zone-boundary point k = (0, 0.5, 1). Here k is in the reciprocal axes of the conventional cell."], "on_the_method": {"caveats": ["D3's coefficients for Cr aren't steady in this crystal. As its lengths go from 85% to 102%, their change moves D3's energy by 12.4 meV per atom, by the program s-dftd3. In our tests of HSE06+D3, crystals in which it moved by over 8 meV per atom typically came out 2% larger in volume than in r²SCAN+rVV10, and others 3% smaller. So this cell and its energy may be false.", "D3's coefficients change steeply with this crystal's size, which may have given it a false cell, energy, modulus or magnetic order."]}}, "run_times": {"this_calculation": ["The learned potential PET-OMat, first guess at the structure, which DFT may not use (34 atoms): 10 s on 4 vCPUs (AMD EPYC).", "r²SCAN+D3 single point, 17 runs (spin-polarised): from 5 s (34 atoms, 25 k-points) to 41 s (68 atoms, 8 k-points, light settings) on 16 vCPUs, summing to 4.0 min.", "r²SCAN+D3 single point, 7 runs (34 atoms, 16 k-points, light settings): from 8 s to 13 s (spin-polarised) on 4 vCPUs (AMD EPYC), summing to 72 s.", "r²SCAN+D3 relaxation (34 atoms, 25 k-points, spin-polarised, 9 steps): 15 s on 16 vCPUs (AMD EPYC).", "r²SCAN+D3 single point with band energies, 2 runs (34 atoms, 98 k-points, bands at 45 k-points, spin-polarised): 38 s to 2.5 min each on 16 vCPUs.", "s-dftd3, D3 dispersion energies at several volumes (34 atoms): 1 s on 4 vCPUs (AMD EPYC).", "Together these used 2.1 vCPU-hours."]}}